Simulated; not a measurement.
{"formula": "TiMnIrZn", "space_group": "F-43m", "property": "optical response and colour of a metal", "method": {"name": "r²SCAN", "program": "dft", "known_error": "In our tests on 21 metals, its reflectance near 633 nm missed the measured one by 4 percentage points in the median, but by 19 to 28 in copper, TiN and AuAl₂, and in an earlier test by 38 in VN."}, "notes": ["The spectrum is that of independent particles, without local fields or spin–orbit coupling. The free electrons' damping isn't calculated, but taken as 0.1 eV. The transitions between bands are smeared by 0.1 eV, and their lifetimes, which would smooth peaks and dips, are left out.", "A reflectance is a flat surface's at normal incidence, and the colour is that of its mirror reflection in daylight. They and ε are means over polarisations. The film is free-standing and has that mean ε, and the sunlight is AM1.5G. The sphere is far smaller than the wavelength, and a value for a range is a mean over photon energy. The dip is the lowest clear local minimum from 390 to 750 nm, and its place is only rough.", "These are the figures of the magnetic order that is given, and can change much with that order. The plasma energy and colour can be far off if the moments are false.", "The lowest plasmon is taken as the first energy at which ε₁ rises through zero with an ε₂ under 2, or under 5 if that zero is sharp. The strongest peak of energy loss can lie far higher. Over 8 eV ε₁ often grazes zero, so the plasmon can be many eV wide, and another zero could have counted. Its energy hasn't been tested against measurement.", "The remaining notes are on the crystal's structure and ground state.", "r²SCAN can give a metal moments that are too large, or that the real one lacks, and can choose the wrong order."], "values": {"unscreened_plasma_energy_of_free_electrons_eV": 3.84, "lowest_plasmon_eV": 15.05, "interband_onset_eV": null, "reflectance_percent": {"450 nm": 49, "550 nm": 45, "633 nm": 45, "650 nm": 47}, "permittivity_at_633_nm": {"ε1": 6.4, "ε2": 16}, "dip_in_reflectance": {"wavelength_nm": 520, "reflectance_percent": 42}, "interband_ε2": {"0.5 eV": 35, "0.75 eV": 24, "1 eV": 16, "1.25 eV": 25, "1.5 eV": 28, "2 eV": 16, "3 eV": 25, "5 eV": 8.7}, "colour_CIELAB": {"L*": 73, "a*": 4, "b*": -4, "C*": 6}, "sunlight_absorbed_by_an_opaque_piece_percent": 48, "daylight_through_a_10_nm_film_percent": 27, "absorption_of_a_small_sphere_in_water_um2_per_um3": {"400 to 700 nm": 9.5, "700 to 1350 nm": 4.7}, "mean_interband_ε2_from_800_to_2500_nm": 25}, "structure": {"cell": {"a": 6.123}, "sites": [["Ti", "4a", 0, 0, 0], ["Mn", "4c", 0.25, 0.25, 0.25], ["Ir", "4d", 0.75, 0.75, 0.75], ["Zn", "4b", 0.5, 0.5, 0.5]], "relaxed_in": "r²SCAN", "starting_structure": "a calculated one from the Open Quantum Materials Database"}, "ground_state": {"method": "r²SCAN", "program": "dft", "energy_above_hull_meV_per_atom": 29, "magnetic_order": "ferromagnetic"}, "notes_on_the_results": {"notes": ["The mean ε₁ first rises through zero at 0.87 eV, but with an ε₂ of 21 that is too damped to count as a plasmon. The lowest zero that is sharp, or has little loss, is the plasmon at 15.05 eV.", "Up to 8 eV, the mean ε₂ of the transitions between bands has local peaks of 37 at 0.6 eV, 28 at 1.4 eV and 29 at 3.2 eV. It is already over 1 at 0.3 eV, the lowest energy that is looked at, so no onset is given. A clear window, in which it stays under 1 just above the plasmon, is looked for only where the plasmon lies under 5 eV.", "Between 0.5 and 5 eV, a small sphere of it in water absorbs with its most prominent peak at 2.28 eV, where its cross-section for each volume is 11 μm² per μm³ and ε is 6.7 + 15i. By 5 eV that cross-section has risen further, to 60. The sphere's plasmon needs ε₁ near −3.5 and a small ε₂."]}, "run_times": {"this_property": ["r²SCAN single point with independent-particle optics (4 atoms, 15×15×15 k-mesh, 65 bands, k·p interpolation between the k-points, spin-polarised): 2.0 min on 4 vCPUs (Intel Xeon)."]}}